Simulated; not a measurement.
{"formula": "Co7Pd", "space_group": "Fm-3m", "property": "relaxed structure and formation energy", "method": {"name": "r²SCAN", "program": "dft", "known_error": "On magnetic metals in our tests, it missed measured formation enthalpies by 0.08 eV per atom and volumes by 2% on average. Its competing phases and elements may have used one too. Put on one zero, their energies agreed within 0.13 meV per atom in nine of ten, but about one magnetic run in fifty ended in another state."}, "notes": ["A learned potential took the relaxation's first steps, and DFT finished it. No distortion of lower symmetry was looked for, except any that an order of spins or orbitals brings, so the crystal may be unstable against one.", "The hull is built from a list of measured and predicted phases of these elements, in the same method. Most of those were relaxed by a learned potential and then loosely by DFT, which in a few left the potential's cell as it was.", "In our tests the cohesive energies of 22 transition metals missed by 0.4 eV per atom on average, and a compound carries its elements' errors in proportion.", "The states at the Fermi level are averaged over about 0.1 eV.", "A label such as Co1 counts that element's sites, in the structure's order.", "The formation energy is relative to ferromagnetic fcc Co (lower in r²SCAN than its usual form) and fcc Pd (ferromagnetic in r²SCAN, unlike the real metal; the moments lower it by about 10 meV per atom).", "r²SCAN puts the magnetic metals Cr, Fe and Co too low in energy beside many of their compounds, so one that has been made can seem unstable, most of all where that element is among its competing phases. In our tests, the formation energies of CoSb, Co₂P, Zr₂Co, HfCo₂, FeGe, FeSi and Cr₃Si lay about 0.1 to 0.2 eV per atom above measured ones, but those of Pt's alloys with Cr or Fe (CrPt₃, FePt, FePt₃ and Fe₃Pt) lay about as far below.", "r²SCAN can give a metal moments that are too large, or that the real one lacks, and can choose the wrong order."], "values": {"formation_energy_eV_per_atom": 0.058, "energy_above_hull_meV_per_atom": 62, "cohesive_energy_eV_per_atom": 4.59, "band_gap_eV": 0.0, "states_at_fermi_level_per_eV_per_atom": 0.78, "unenhanced_sommerfeld_coefficient_mJ_per_K2_per_mol_of_atoms": 1.85, "density_g_per_cm3": 9.4, "volume_Å3_per_atom": 11.46, "magnetic_order": "ferromagnetic", "kind_of_order_is_decided_in_this_method": true, "net_moment_μB_per_formula_unit": 13.69, "dimensions_of_bonding": 3, "is_polar": false, "nearest_neighbours_Å": {"Co–Co": 2.53, "Co–Pd": 2.53}, "neighbours": {"Pd": "12 Co at 2.53 Å [cuboctahedron]", "Co1": "12 Co at 2.53 Å [cuboctahedron]", "Co2": "2 Pd at 2.53 Å and 10 Co at 2.53 Å [cuboctahedron]"}, "lowest_mixture_of_other_formulas": [{"formula": "Co", "share_of_atoms": 0.812}, {"formula": "CoPd2", "space_group": "I4/mmm", "share_of_atoms": 0.188, "formation_energy_eV_per_atom": -0.025, "structure_is_from": "Alexandria"}], "energy_above_that_mixture_meV_per_atom": 62}, "structure": {"cell": {"a": 7.157}, "sites": [["Pd", "4a", 0, 0, 0], ["Co", "4b", 0.5, 0.5, 0.5], ["Co", "24d", 0, 0.25, 0.25]], "relaxed_in": "r²SCAN", "before_relaxation": {"source": "a guess, made by putting other elements into a known structure and scaling its cell", "space_group": "Fm-3m", "cell": {"a": 7.158}, "sites": [["Pd", "4a", 0, 0, 0], ["Co", "4b", 0.5, 0.5, 0.5], ["Co", "24d", 0, 0.25, 0.25]]}}, "notes_on_the_results": {"notes": ["Another structure of this formula, one from Alexandria in space group P-6m2, lies 2 meV per atom below the crystal, which counts as a tie, and has nearly the same volume."]}, "run_times": {"relaxation_and_ground_state": ["The learned potential PET-OMat, first guess at the structure, which DFT may not use (8 atoms): 7 s on 4 vCPUs (Intel Xeon).", "r²SCAN single point, 11 runs: from 7 s (8 atoms, 5×5×5 k-mesh, spin-polarised) to 60 s (16 atoms, 256 k-points, spin-polarised, light settings) on 4 vCPUs (AMD EPYC), summing to 3.9 min.", "r²SCAN single point, 4 runs (16 atoms, spin-polarised): from 15 s to 40 s (both of those: 256 k-points, light settings) on 16 vCPUs (AMD EPYC), summing to 1.9 min.", "r²SCAN relaxation (8 atoms, 432 k-points, spin-polarised, 5 steps): 18 s on 4 vCPUs (AMD EPYC).", "r²SCAN relaxation, 2 runs (spin-polarised): 17 s (8 atoms, 432 k-points, 7 steps) and 38 s (16 atoms, 242 k-points, 8 steps) on 16 vCPUs (AMD EPYC).", "r²SCAN single point (8 atoms, 8×8×8 k-mesh, spin-polarised, light settings): 22 s on 4 vCPUs (AMD EPYC).", "r²SCAN relaxation (8 atoms, 432 k-points, spin-polarised, 2 steps): 46 s on 4 vCPUs (AMD EPYC).", "r²SCAN single point with band energies (8 atoms, 1,024 k-points, bands at 96 k-points, spin-polarised): 33 s on 4 vCPUs (AMD EPYC).", "Together these used 68 vCPU-minutes."]}}